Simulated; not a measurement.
{"material": "SrGeO₃/Sr₀.₅Pb₀.₅GeO₃ on Sr₀.₅Pb₀.₅GeO₃(001)", "family": "junctions of perovskite oxides", "design": {"substrate": "Sr0.5Pb0.5GeO3", "face": "001", "first": "SrGeO3", "second": "Sr0.5Pb0.5GeO3"}, "junction": "SrGeO₃/Sr₀.₅Pb₀.₅GeO₃ on Sr₀.₅Pb₀.₅GeO₃(001)", "structure": "perovskite", "substrate": "Sr₀.₅Pb₀.₅GeO₃", "face": "(001)", "method": {"program": "dft", "version": "0.2.0 for most permittivities and relaxations of superlattices", "settings": "PAW at 520 eV. Each layer is relaxed in r²SCAN as a strained bulk crystal. Its band edges are those of a dielectric-dependent hybrid, which is PBE0 with its share of exact exchange set once to the inverse of the layer's electronic permittivity in r²SCAN. r²SCAN adds the shifts from a finer k-mesh and from spin–orbit coupling. The potentials at the atoms of an r²SCAN superlattice line up the two layers, whose middles are held while the interfaces relax, and the barriers are the mean of its two interfaces'."}, "check_against_measurements": {"summary": "The barrier for holes was compared with five measured junctions (Schafranek et al., 2011; Treske et al., 2015; Baniecki et al., 2017; Kim et al., 2019; Hoffmann et al., 2026), which are too few for a verdict. Two of the five are photoemission values that their authors think 0.3 and 0.4 eV too small, and two more junctions were left out since laboratories disagree. Its mean error was 0.58 eV in a value, more than the measured values' mean size of 0.34 eV, and 0.43 eV in a change between two junctions, which beats predicting no change (0.73 eV) only through one of the five. Two barriers calculated as 1.1 eV were measured as 0.16 and 0.30 eV, and one calculated as −0.54 eV as 0.15 eV. HSE06, which hadn't been chosen beforehand, did better on the same five, with 0.37 eV in a value and 0.16 eV in a change. The barrier for electrons did worse than predicting no change, with a mean error of 1.2 eV on six junctions, whose values were derived from valence offsets and gaps, or from tunnelling fits that their authors call underestimates (Kim et al., 2017 and 2019; Cho et al., 2021). Alloys and the gaps are unchecked.", "properties": {"barrier for holes": {"bar": "missed, with too few cases, an error in a change of 0.43 eV, against a bar of 0.35 and 0.73 for predicting no change, and an error in a value of 0.58 eV, against a bar of 0.17", "least_change_taken_as_resolved": "0.75 eV"}}, "failed": {"barrier for electrons": "an error in a change of 0.83 eV, against a bar of 0.13 and 0.27 for predicting no change"}}, "warnings": "An alloy is one small ordered cell, the interfaces are undoped, and the atoms don't vibrate. Whether a layer could be grown, or would relax its strain, separate or take another structure, is untested. Each bulk layer keeps a centre of inversion, so a ferroelectric is calculated unpolarised. The superlattice's free planes can polarise. In five junctions with a titanate, barring their moves in the plane changed the r²SCAN line-up by up to 0.05 eV. Relaxed in the DFT code's r²SCAN, eleven alloys' lattice constants lay from 0.1% below to 0.8% above the interpolated ones, so an alloy's strains can be out by that much. Two B cations in equal amounts are in rock-salt order, whose gap may be far from a random alloy's. The layers share an AO plane at one interface and a BO₂ plane at the other, and the barriers are the mean of the two. Those planes leave no charge even where the cations' valences differ, so any electron gas is left out.", "definitions": "The barrier for electrons is the second layer's conduction edge less the first's, and that for holes is the first's valence edge less the second's. Of the four methods, the last is the result, and the only one that the check against measurements speaks of. The substrate only sets the lattice in the plane. Strain is positive under tension, against a lattice that in an alloy is interpolated linearly between calculated ones.", "barriers_from_the_first_layer_into_the_second_eV": {"r²SCAN": {"electrons": -0.216, "holes": -0.332}, "HSE06": {"electrons": -0.209, "holes": -0.667}, "dielectric-dependent hybrid": {"electrons": -0.326, "holes": -0.829}, "that hybrid with spin–orbit coupling": {"electrons": -0.34, "holes": -0.841}}, "calculated_alignment": "straddling (type I)", "layers": [{"material": "SrGeO₃", "is_an_ordered_model_of_an_alloy": false, "strains_along_the_cell_vectors_in_the_plane_percent": [0.48, 0.48], "principal_strains_in_the_plane_percent": [0.48, 0.48], "strain_along_the_growth_percent": -0.36, "mean_bonds_A": {"Ge–O": 1.906}, "mean_B_O_B_angles_degrees": {"in the plane": 178.4, "across the plane": 177.7}, "electronic_permittivity_r2scan": 4.32, "share_of_exact_exchange": 0.231, "orbitals_of_the_edges_r2scan": {"valence": {"O 2p": 1.0}, "conduction": {"O 2s": 0.231, "O 2p": 0.032, "Ge 4s": 0.735}}, "gap_eV": {"r²SCAN": 0.9, "HSE06": 1.946, "dielectric-dependent hybrid": 2.461, "that hybrid with spin–orbit coupling": 2.461}, "structure_before_relaxing_A": {"symbols": ["O", "O", "O", "O", "O", "O", "O", "O", "O", "O", "O", "O", "Ge", "Ge", "Ge", "Ge", "Sr", "Sr", "Sr", "Sr"], "cell": [[5.404, 0.0, 0.0], [0.0, 5.404, 0.0], [0.0, 0.0, 7.584022]], "positions": [[1.2159, 1.4861, -0.189592], [3.9179, 1.2159, 0.189592], [1.4861, 4.1881, -0.189592], [4.1881, 3.9179, 0.189592], [0.270213, 0.0, 1.896006], [2.431787, 2.702, 1.896006], [1.2159, 1.4861, 3.981603], [3.9179, 1.2159, 3.60242], [1.4861, 4.1881, 3.981603], [4.1881, 3.9179, 3.60242], [-0.270213, 0.0, 5.688017], [2.972213, 2.702, 5.688017], [0.0, 0.0, 0.0], [2.702, 2.702, 0.0], [0.0, 0.0, 3.792011], [2.702, 2.702, 3.792011], [2.702, 0.0, 1.896006], [0.0, 2.702, 1.896006], [2.702, 0.0, 5.688017], [0.0, 2.702, 5.688017]]}, "structure_after_relaxing_A": {"symbols": ["O", "O", "O", "O", "O", "O", "O", "O", "O", "O", "O", "O", "Ge", "Ge", "Ge", "Ge", "Sr", "Sr", "Sr", "Sr"], "cell": [[5.404, 0.0, 0.0], [0.0, 5.404, 0.0], [0.0, 0.0, 7.578437]], "positions": [[1.350339, 1.351669, 7.552053], [4.052339, 1.350331, 0.026384], [1.351661, 4.053669, 7.552053], [4.053661, 4.052331, 0.026384], [0.037891, 1.9e-05, 1.894609], [2.664109, 2.702019, 1.894609], [1.350339, 1.351669, 3.815602], [4.052339, 1.350331, 3.762835], [1.351661, 4.053669, 3.815602], [4.053661, 4.052331, 3.762835], [5.366109, -1.9e-05, 5.683828], [2.739891, 2.701981, 5.683828], [0.0, 0.0, 0.0], [2.702, 2.702, 0.0], [0.0, 0.0, 3.789218], [2.702, 2.702, 3.789218], [2.701309, -6.4e-05, 1.894609], [0.000691, 2.701936, 1.894609], [2.702691, 6.4e-05, 5.683828], [-0.000691, 2.702064, 5.683828]]}}, {"material": "Sr₀.₅Pb₀.₅GeO₃", "is_an_ordered_model_of_an_alloy": true, "strains_along_the_cell_vectors_in_the_plane_percent": [0.0, 0.0], "principal_strains_in_the_plane_percent": [0.0, 0.0], "strain_along_the_growth_percent": 0.08, "mean_bonds_A": {"Ge–O": 1.911}, "mean_B_O_B_angles_degrees": {"in the plane": 178.4, "across the plane": 180.0}, "electronic_permittivity_r2scan": 5.11, "share_of_exact_exchange": 0.196, "orbitals_of_the_edges_r2scan": {"valence": {"O 2s": 0.005, "O 2p": 0.606, "Ge 4p": 0.013, "Pb 6s": 0.375}, "conduction": {"O 2s": 0.253, "Ge 4s": 0.741}}, "gap_eV": {"r²SCAN": 0.352, "HSE06": 1.069, "dielectric-dependent hybrid": 1.306, "that hybrid with spin–orbit coupling": 1.28}, "structure_before_relaxing_A": {"symbols": ["O", "O", "O", "O", "O", "O", "O", "O", "O", "O", "O", "O", "Ge", "Ge", "Ge", "Ge", "Sr", "Pb", "Sr", "Pb"], "cell": [[5.404, 0.0, 0.0], [0.0, 5.404, 0.0], [0.0, 0.0, 7.643]], "positions": [[1.2159, 1.4861, -0.19106], [3.9179, 1.2159, 0.19106], [1.4861, 4.1881, -0.19106], [4.1881, 3.9179, 0.19106], [0.270221, 0.0, 1.91075], [2.431779, 2.702, 1.91075], [1.2159, 1.4861, 4.01256], [3.9179, 1.2159, 3.63044], [1.4861, 4.1881, 4.01256], [4.1881, 3.9179, 3.63044], [-0.270221, 0.0, 5.73225], [2.972221, 2.702, 5.73225], [0.0, 0.0, 0.0], [2.702, 2.702, 0.0], [0.0, 0.0, 3.8215], [2.702, 2.702, 3.8215], [2.702, 0.0, 1.91075], [0.0, 2.702, 1.91075], [2.702, 0.0, 5.73225], [0.0, 2.702, 5.73225]]}, "structure_after_relaxing_A": {"symbols": ["O", "O", "O", "O", "O", "O", "O", "O", "O", "O", "O", "O", "Ge", "Ge", "Ge", "Ge", "Sr", "Pb", "Sr", "Pb"], "cell": [[5.404, 0.0, 0.0], [0.0, 5.404, 0.0], [0.0, 0.0, 7.649087]], "positions": [[1.370118, 1.331889, 7.648686], [4.034586, 1.33258, 0.000582], [1.369414, 4.07142, 7.648506], [4.033882, 4.072111, 0.000401], [0.000794, -0.000159, 1.912272], [2.701282, 2.702236, 1.912272], [1.370118, 1.331889, 3.824945], [4.034586, 1.33258, 3.823962], [1.369414, 4.07142, 3.825125], [4.033882, 4.072111, 3.824142], [5.403206, 0.000159, 5.736816], [2.702718, 2.701764, 5.736816], [-0.0, 0.0, 0.0], [2.702, 2.702, 0.0], [-0.0, 0.0, 3.824544], [2.702, 2.702, 3.824544], [2.702118, 0.000175, 1.912272], [-0.000225, 2.701981, 1.912272], [2.701882, -0.000175, 5.736816], [0.000225, 2.702019, 5.736816]]}}], "superlattice": {"thicknesses_A": {"Sr₀.₅Pb₀.₅GeO₃": 21.0, "SrGeO₃": 24.6}, "atoms_held": [1, 3, 6, 8, 11, 14, 17, 20, 23, 26, 29, 31, 34, 36, 39, 42, 45, 48, 51, 53, 56, 59, 63, 66, 70, 73, 76, 79, 82, 85, 89, 92, 95, 98, 102, 105, 108, 111, 115, 118], "structure_before_relaxing_A": {"symbols": ["O", "O", "O", "O", "O", "O", "O", "O", "O", "O", "O", "O", "O", "O", "O", "O", "O", "O", "O", "O", "O", "O", "O", "O", "O", "O", "O", "O", "O", "O", "O", "O", "O", "Ge", "Ge", "Ge", "Ge", "Ge", "Ge", "Ge", "Ge", "Ge", "Ge", "Ge", "Sr", "Sr", "Sr", "Pb", "Pb", "Pb", "Sr", "Sr", "Pb", "Pb", "Pb", "O", "O", "O", "O", "O", "O", "O", "O", "O", "O", "O", "O", "O", "O", "O", "O", "O", "O", "O", "O", "O", "O", "O", "O", "O", "O", "O", "O", "O", "O", "O", "O", "O", "O", "O", "O", "O", "O", "O", "Ge", "Ge", "Ge", "Ge", "Ge", "Ge", "Ge", "Ge", "Ge", "Ge", "Ge", "Ge", "Ge", "Sr", "Sr", "Sr", "Sr", "Sr", "Sr", "Sr", "Sr", "Sr", "Sr", "Sr", "Sr", "Sr"], "cell": [[5.404, 0.0, 0.0], [0.0, 5.404, 0.0], [0.0, 0.0, 45.66491]], "positions": [[1.370118, 1.331889, 45.664508], [1.370118, 1.331889, 7.648686], [1.370118, 1.331889, 15.297773], [4.034586, 1.33258, 7.649669], [4.034586, 1.33258, 15.298756], [1.369414, 4.07142, 45.664328], [1.369414, 4.07142, 7.648506], [1.369414, 4.07142, 15.297593], [4.033882, 4.072111, 7.649488], [4.033882, 4.072111, 15.298575], [0.000794, 5.403841, 1.912272], [0.000794, 5.403841, 9.561359], [0.000794, 5.403841, 17.210446], [2.701282, 2.702236, 1.912272], [2.701282, 2.702236, 9.561359], [2.701282, 2.702236, 17.210446], [1.370118, 1.331889, 3.824945], [1.370118, 1.331889, 11.474032], [1.370118, 1.331889, 19.123119], [4.034586, 1.33258, 3.823962], [4.034586, 1.33258, 11.473049], [4.034586, 1.33258, 19.122136], [1.369414, 4.07142, 3.825125], [1.369414, 4.07142, 11.474212], [1.369414, 4.07142, 19.123299], [4.033882, 4.072111, 3.824142], [4.033882, 4.072111, 11.473229], [4.033882, 4.072111, 19.122316], [5.403206, 0.000159, 5.736816], [5.403206, 0.000159, 13.385903], [2.702718, 2.701764, 5.736816], [2.702718, 2.701764, 13.385903], [2.702718, 2.701764, 21.03499], [-0.0, 0.0, -0.0], [-0.0, 0.0, 7.649087], [-0.0, 0.0, 15.298174], [2.702, 2.702, 7.649087], [2.702, 2.702, 15.298174], [-0.0, 0.0, 3.824544], [-0.0, 0.0, 11.473631], [-0.0, 0.0, 19.122718], [2.702, 2.702, 3.824544], [2.702, 2.702, 11.473631], [2.702, 2.702, 19.122718], [2.702118, 0.000175, 1.912272], [2.702118, 0.000175, 9.561359], [2.702118, 0.000175, 17.210446], [5.403775, 2.701981, 1.912272], [5.403775, 2.701981, 9.561359], [5.403775, 2.701981, 17.210446], [2.701882, 5.403825, 5.736816], [2.701882, 5.403825, 13.385903], [0.000225, 2.702019, 5.736816], [0.000225, 2.702019, 13.385903], [0.000225, 2.702019, 21.03499], [1.350339, 1.351669, 22.903215], [1.350339, 1.351669, 30.481652], [1.350339, 1.351669, 38.060089], [4.052339, 1.350331, 22.955983], [4.052339, 1.350331, 30.53442], [4.052339, 1.350331, 38.112857], [4.052339, 1.350331, 0.026384], [1.351661, 4.053669, 22.903215], [1.351661, 4.053669, 30.481652], [1.351661, 4.053669, 38.060089], [4.053661, 4.052331, 22.955983], [4.053661, 4.052331, 30.53442], [4.053661, 4.052331, 38.112857], [4.053661, 4.052331, 0.026384], [0.037891, 1.9e-05, 24.824208], [0.037891, 1.9e-05, 32.402645], [0.037891, 1.9e-05, 39.981082], [2.664109, 2.702019, 24.824208], [2.664109, 2.702019, 32.402645], [2.664109, 2.702019, 39.981082], [1.350339, 1.351669, 26.745201], [1.350339, 1.351669, 34.323638], [1.350339, 1.351669, 41.902075], [4.052339, 1.350331, 26.692434], [4.052339, 1.350331, 34.270871], [4.052339, 1.350331, 41.849308], [1.351661, 4.053669, 26.745201], [1.351661, 4.053669, 34.323638], [1.351661, 4.053669, 41.902075], [4.053661, 4.052331, 26.692434], [4.053661, 4.052331, 34.270871], [4.053661, 4.052331, 41.849308], [5.366109, 5.403981, 21.03499], [5.366109, 5.403981, 28.613427], [5.366109, 5.403981, 36.191864], [5.366109, 5.403981, 43.770301], [2.739891, 2.701981, 28.613427], [2.739891, 2.701981, 36.191864], [2.739891, 2.701981, 43.770301], [-0.0, 0.0, 22.929599], [-0.0, 0.0, 30.508036], [-0.0, 0.0, 38.086473], [2.702, 2.702, 22.929599], [2.702, 2.702, 30.508036], [2.702, 2.702, 38.086473], [2.702, 2.702, 0.0], [-0.0, 0.0, 26.718817], [-0.0, 0.0, 34.297254], [-0.0, 0.0, 41.875691], [2.702, 2.702, 26.718817], [2.702, 2.702, 34.297254], [2.702, 2.702, 41.875691], [2.701309, 5.403936, 24.824208], [2.701309, 5.403936, 32.402645], [2.701309, 5.403936, 39.981082], [0.000691, 2.701936, 24.824208], [0.000691, 2.701936, 32.402645], [0.000691, 2.701936, 39.981082], [2.702691, 6.4e-05, 21.03499], [2.702691, 6.4e-05, 28.613427], [2.702691, 6.4e-05, 36.191864], [2.702691, 6.4e-05, 43.770301], [5.403309, 2.702064, 28.613427], [5.403309, 2.702064, 36.191864], [5.403309, 2.702064, 43.770301]]}, "structure_after_relaxing_A": {"symbols": ["O", "O", "O", "O", "O", "O", "O", "O", "O", "O", "O", "O", "O", "O", "O", "O", "O", "O", "O", "O", "O", "O", "O", "O", "O", "O", "O", "O", "O", "O", "O", "O", "O", "Ge", "Ge", "Ge", "Ge", "Ge", "Ge", "Ge", "Ge", "Ge", "Ge", "Ge", "Sr", "Sr", "Sr", "Pb", "Pb", "Pb", "Sr", "Sr", "Pb", "Pb", "Pb", "O", "O", "O", "O", "O", "O", "O", "O", "O", "O", "O", "O", "O", "O", "O", "O", "O", "O", "O", "O", "O", "O", "O", "O", "O", "O", "O", "O", "O", "O", "O", "O", "O", "O", "O", "O", "O", "O", "O", "Ge", "Ge", "Ge", "Ge", "Ge", "Ge", "Ge", "Ge", "Ge", "Ge", "Ge", "Ge", "Ge", "Sr", "Sr", "Sr", "Sr", "Sr", "Sr", "Sr", "Sr", "Sr", "Sr", "Sr", "Sr", "Sr"], "cell": [[5.404, 0.0, 0.0], [0.0, 5.404, 0.0], [0.0, 0.0, 45.66491]], "positions": [[1.36379, 1.340584, 45.640798], [1.370118, 1.331889, 7.648686], [1.370089, 1.331845, 15.293715], [4.034586, 1.33258, 7.649669], [4.034271, 1.331835, 15.299572], [1.363381, 4.062345, 45.640774], [1.369414, 4.07142, 7.648506], [1.369826, 4.071479, 15.293619], [4.033882, 4.072111, 7.649488], [4.03401, 4.07184, 15.299478], [0.01486, 5.403913, 1.913217], [0.000794, 5.403841, 9.561359], [0.007066, 5.403718, 17.206463], [2.697264, 2.701635, 1.913172], [2.701282, 2.702236, 9.561359], [2.696741, 2.701577, 17.206456], [1.372128, 1.331089, 3.83038], [1.370118, 1.331889, 11.474032], [1.369674, 1.331047, 19.125832], [4.034603, 1.331327, 3.817587], [4.034586, 1.33258, 11.473049], [4.03195, 1.330196, 19.110358], [1.37213, 4.072866, 3.830356], [1.369414, 4.07142, 11.474212], [1.36982, 4.072038, 19.12559], [4.034572, 4.0726, 3.817552], [4.033882, 4.072111, 11.473229], [4.032123, 4.072632, 19.110108], [5.399785, 4.5e-05, 5.737266], [5.403206, 0.000159, 13.385903], [2.706261, 2.701944, 5.737298], [2.702718, 2.701764, 13.385903], [2.710946, 2.701632, 21.027005], [0.000798, -0.000189, 0.003587], [0.0, 0.0, 7.649087], [0.000986, -0.000263, 15.295998], [2.702, 2.702, 7.649087], [2.701293, 2.701673, 15.295986], [0.002662, 1.7e-05, 3.825542], [0.0, 0.0, 11.473631], [-0.000619, -0.000513, 19.115787], [2.700918, 2.701931, 3.825577], [2.702, 2.702, 11.473631], [2.703612, 2.701533, 19.115831], [2.703032, -0.000225, 1.906615], [2.702118, 0.000175, 9.561359], [2.702167, -0.000387, 17.207415], [5.397488, 2.701905, 1.912145], [5.403775, 2.701981, 9.561359], [5.402241, 2.701614, 17.207184], [2.702781, 5.404069, 5.736122], [2.701882, 5.403825, 13.385903], [0.001147, 2.702036, 5.736567], [0.000225, 2.702019, 13.385903], [0.006035, 2.701389, 21.029046], [1.358923, 1.341325, 22.93559], [1.350339, 1.351669, 30.481652], [1.351278, 1.350802, 38.06175], [4.042337, 1.340752, 22.963082], [4.052339, 1.350331, 30.53442], [4.053237, 1.351027, 38.11093], [4.046849, 1.341737, 0.0016], [1.359006, 4.061399, 22.936183], [1.351661, 4.053669, 30.481652], [1.351151, 4.052903, 38.061822], [4.042493, 4.061784, 22.963472], [4.053661, 4.052331, 30.53442], [4.053079, 4.053043, 38.111011], [4.046658, 4.06169, 0.002303], [0.024884, -0.000322, 24.829273], [0.037891, 1.9e-05, 32.402645], [0.032461, -3.6e-05, 39.981265], [2.677038, 2.70111, 24.829367], [2.664109, 2.702019, 32.402645], [2.670381, 2.701735, 39.981248], [1.350368, 1.351244, 26.744377], [1.350339, 1.351669, 34.323638], [1.351294, 1.351252, 41.894957], [4.053322, 1.350726, 26.70296], [4.052339, 1.350331, 34.270871], [4.054143, 1.351138, 41.856245], [1.350785, 4.052202, 26.744033], [1.351661, 4.053669, 34.323638], [1.351152, 4.052145, 41.894712], [4.05367, 4.051941, 26.702623], [4.053661, 4.052331, 34.270871], [4.053991, 4.052541, 41.855906], [5.387866, 5.402999, 21.026986], [5.369779, 5.403545, 28.615418], [5.366109, 5.403981, 36.191864], [5.381813, 5.403414, 43.771921], [2.736412, 2.701888, 28.615449], [2.739891, 2.701981, 36.191864], [2.728312, 2.701897, 43.771897], [0.000373, -0.000655, 22.934347], [0.0, 0.0, 30.508036], [-0.000504, -4.9e-05, 38.08643], [2.702035, 2.70134, 22.934449], [2.702, 2.702, 30.508036], [2.702738, 2.701921, 38.086414], [2.701994, 2.701762, 0.003523], [-0.000957, -0.000485, 26.722041], [0.0, 0.0, 34.297254], [0.001931, -0.000253, 41.876465], [2.703313, 2.701483, 26.722095], [2.702, 2.702, 34.297254], [2.701702, 2.701791, 41.876432], [2.700516, 5.403402, 24.836355], [2.701309, 5.403936, 32.402645], [2.701861, 5.403831, 39.980498], [0.000427, 2.701382, 24.827555], [0.000691, 2.701936, 32.402645], [0.000834, 2.70182, 39.980998], [2.703516, -0.000632, 21.031138], [2.702409, -0.000233, 28.615903], [2.702691, 6.4e-05, 36.191864], [2.704206, -0.000178, 43.7654], [5.403673, 2.701802, 28.615187], [5.403309, 2.702064, 36.191864], [5.403302, 2.701804, 43.772744]]}}, "run_times": ["r²SCAN relaxation of a strained layer in the DFT code, 4 runs (20 atoms): 43 to 75 s each on 16 vCPUs (Intel Xeon).", "r²SCAN bands and permittivity of a strained layer in the DFT code, 2 runs (20 atoms): 76 to 172 s each on 16 vCPUs (Intel Xeon).", "r²SCAN, HSE06, dielectric-dependent hybrid and spin–orbit levels of a strained layer in the DFT code, 2 runs (20 atoms): 80 to 156 s each on 16 vCPUs (AMD EPYC, Intel Xeon).", "r²SCAN relaxation of the superlattice (120 atoms): 157 s on 16 vCPUs (Intel Xeon)."]}